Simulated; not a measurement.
{"material": "amorphous SiO₂/largely crystalline HfO₂ with an oxide layer of 75% Sr and 25% Ca", "family": "dipole layers between amorphous silica and largely crystalline hafnia", "design": {"dopant": "Sr", "codopant": "Ca", "share": 25}, "added_cations_1e14_per_cm2": {"Ca": 1.81, "Sr": 5.44}, "method": "Learned potentials made this structure. NEP89 quenched the two films, and PET-MAD relaxed them, and then, with every mass set to 25 u, melted the middle of the stack at 5000 K, held it at 3200 K for 4.5 ps, cooled it to 1400 K in 9 ps and then to 100 K, and relaxed it. r²SCAN at 500 eV (PAW, Γ point, dipole correction) then relaxed it for up to 12 steps, towards 0.12 eV/Å. Atoms tagged 0 stayed where the potentials put them, and those tagged 2 moved as one body. The undoped stacks' and crystalline oxides' values were calculated beforehand in the DFT code, with the same PAW files. A threshold shift is the vacuum step of a blank, which is the same stack with a layer of HfO₂, less this stack's.", "check_against_measurements": "This method missed its check: for six elements, differences between mean shifts were 0.32 V off, where 0.25 was allowed and predicting no change gives 0.44. That supports a large change's direction, and not its size. The other quantities are unchecked. No measured shift was compared for Ca. Measured with Sr alone, in other stacks: the most negative of five caps of unknown dose (Kirsch et al., Applied Physics Letters, 2008), whose shifts were 0.25 to 0.6 V in size (Sivasubramani et al., VLSI Symposium 2007).", "limits": "There is no silicon channel, gate metal or fixed charge, and the layer was put at the interface by hand. The potentials have no explicit long-range electrostatics. PET-MAD's energies favour large dipoles more than r²SCAN's do, so it probably exaggerates differences between layers. The slab's free faces can set its gap. The melt's height is fixed by an assumed volume for each oxide, which the added thickness mostly repeats.", "note": "This is one small glass. Its step scatters from glass to glass by 0.6 to 1.2 V, depending on the layer, so only the mean of many is a prediction. A state's shares are as the DFT code divides it among the atoms, and another division would give other shares.", "zero_of_the_shifts": "The blank only adds HfO₂ to HfO₂, which should shift nothing, yet its vacuum step lies 0.26 ± 0.05 V from that of the stack with no layer, for an unknown cause. So the zero of these shifts is unsure by about that much, and those from the blank were mostly more negative than the measured ones.", "threshold_shift_of_all_cells_V": {"mean": -1.085, "standard_error": 0.088, "cells": 127, "mean_from_the_stack_with_no_layer": -0.816}, "r2SCAN": {"vacuum_step_hafnia_less_silica_eV": -1.135, "slab_gap_eV": 4.437, "highest_filled_state_shares": {"O": 0.95, "Si": 0.01, "Hf": 0.02, "Sr": 0.01, "Ca": 0.01}, "lowest_empty_state_shares": {"O": 0.4, "Si": 0.0, "Hf": 0.6, "Sr": 0.0, "Ca": 0.0}, "threshold_shift_V": -0.454, "largest_force_left_eV_per_angstrom": 0.071, "dopants": {"Ca": {"effective_coordination_number": 4.09, "oxygen_bond_angstrom": 2.278, "share_of_its_oxygens_on_Si": 0.22, "share_of_its_oxygens_on_Hf": 0.78}, "Sr": {"effective_coordination_number": 5.91, "oxygen_bond_angstrom": 2.571, "share_of_its_oxygens_on_Si": 0.46, "share_of_its_oxygens_on_Hf": 0.61}}, "Si_O_Si_bridges": 43, "oxygens_on_one_Si": 10, "O_O_bonds": 0}, "structure_from_the_learned_potentials": {"cell_angstrom": [10.5, 10.5, 29.0], "elements": "O Si O O Si O O O O O O O Si Si O O Si Si O O Si O O O O O O Si Si O Si Si O Si Si Si O Si O O O Si Si O O O O O Si Si O O Si Si O O O O O O Si O O O O Si O O O O Si O O O O Hf O O Hf O O O O O O O Hf O O O O O O Hf O O O O Hf O O O Hf Hf O O Hf Hf O O O O O O O O Hf O Hf O Hf Hf O Hf O Hf O Hf O Hf Hf O Hf O O Hf O Hf Hf O O Hf O Hf Sr O Sr O Sr Ca Sr O Sr Sr Ca O O O O O", "tags": "1110101000100111000001001001111110110001010111110001001000010100101100101222221122111122212121221122121111222111111212221222212121112121222112111111111111111111", "positions_angstrom": [[2.061, 7.837, 10.391], [2.974, 2.537, 16.189], [7.36, 1.269, 12.612], [10.174, 3.996, 5.392], [3.437, 2.17, 11.925], [6.128, 1.006, 5.87], [3.466, 2.515, 10.314], [4.032, 7.667, 8.494], [0.287, 7.834, 7.708], [8.171, 8.088, 8.058], [0.74, 2.35, 10.282], [9.475, 1.37, 5.784], [5.433, 10.312, 6.764], [3.426, 4.076, 9.737], [9.975, 8.326, 9.995], [8.009, 1.533, 9.876], [9.619, 8.668, 8.458], [2.504, 10.096, 7.026], [2.319, 4.42, 5.771], [2.261, 8.677, 6.224], [0.765, 8.012, 6.164], [7.049, 7.307, 10.16], [1.303, 0.606, 6.653], [10.314, 9.224, 5.553], [5.967, 9.205, 11.989], [5.412, 8.695, 6.447], [7.575, 3.194, 5.694], [0.712, 8.607, 10.992], [0.776, 1.152, 11.347], [4.651, 4.852, 10.464], [7.325, 8.436, 11.363], [8.247, 0.84, 11.387], [9.989, 4.489, 10.075], [4.936, 7.294, 7.189], [4.91, 4.862, 12.114], [0.703, 3.875, 10.94], [6.409, 2.52, 7.997], [6.594, 1.3, 9.058], [6.242, 6.45, 7.636], [2.048, 4.639, 10.41], [8.523, 5.543, 8.616], [5.053, 10.39, 11.333], [10.264, 0.127, 6.437], [5.649, 1.016, 10.352], [0.291, 4.048, 12.467], [1.129, 10.181, 10.853], [7.91, 7.706, 12.639], [4.004, 9.416, 10.611], [9.132, 2.937, 6.101], [0.816, 5.0, 6.024], [6.099, 10.469, 8.247], [1.923, 1.694, 12.41], [6.217, 2.586, 6.371], [9.75, 4.507, 8.49], [0.478, 8.136, 12.494], [9.269, 3.171, 7.705], [0.504, 5.069, 7.623], [4.152, 6.164, 6.313], [0.719, 6.55, 5.46], [1.464, 3.016, 16.041], [3.755, 4.588, 6.544], [4.375, 6.216, 12.781], [2.544, 9.824, 8.618], [3.454, 4.271, 8.107], [4.315, 0.869, 12.411], [7.463, 6.754, 8.629], [4.015, 3.497, 12.646], [8.148, 9.765, 10.917], [3.888, 0.28, 6.624], [4.923, 3.544, 6.045], [3.183, 8.632, 9.492], [9.679, 10.195, 7.9], [9.39, 2.331, 17.514], [2.85, 2.267, 21.588], [0.124, 2.259, 21.782], [4.254, 7.508, 22.078], [2.882, 0.51, 23.539], [8.134, 0.511, 23.539], [2.192, 9.53, 16.146], [4.065, 7.52, 19.915], [0.118, 5.755, 21.787], [8.128, 4.01, 23.553], [4.131, 3.979, 19.981], [6.853, 4.601, 18.306], [1.091, 1.836, 18.712], [6.092, 9.6, 15.887], [9.501, 4.006, 22.078], [2.878, 4.007, 23.548], [0.443, 0.504, 23.597], [9.294, 4.113, 19.834], [2.841, 5.753, 21.59], [5.97, 2.168, 17.084], [8.091, 5.753, 21.592], [8.034, 5.828, 19.449], [8.1, 2.269, 21.592], [0.124, 9.254, 21.779], [3.736, 0.523, 19.873], [1.593, 7.487, 19.498], [1.592, 2.258, 23.17], [8.13, 7.506, 23.543], [3.331, 0.913, 16.097], [5.689, 7.513, 23.608], [5.293, 0.248, 17.148], [7.912, 5.306, 16.141], [6.41, 4.534, 12.54], [9.132, 5.927, 17.706], [4.254, 4.01, 22.077], [6.842, 2.261, 23.175], [5.37, 9.258, 21.786], [9.799, 1.068, 12.022], [6.907, 7.453, 19.143], [3.44, 2.878, 17.745], [9.363, 7.464, 19.907], [1.565, 3.987, 19.872], [6.522, 10.336, 18.716], [0.439, 7.507, 23.602], [5.074, 4.141, 17.253], [5.694, 0.51, 23.6], [9.506, 7.504, 22.075], [5.687, 4.01, 23.606], [8.019, 9.182, 19.398], [4.26, 0.512, 22.074], [2.878, 7.506, 23.545], [6.838, 5.759, 23.178], [5.375, 2.262, 21.785], [2.842, 2.383, 19.579], [5.367, 5.761, 21.791], [2.877, 9.129, 19.477], [2.848, 9.257, 21.589], [2.67, 5.696, 19.436], [0.172, 7.445, 18.042], [3.116, 8.688, 14.664], [1.59, 9.254, 23.17], [1.086, 5.542, 18.01], [8.1, 9.257, 21.59], [0.187, 3.732, 18.389], [0.436, 4.005, 23.604], [9.511, 0.506, 22.072], [6.84, 9.258, 23.172], [9.234, 0.368, 19.771], [1.322, 9.664, 18.251], [1.586, 5.754, 23.174], [3.807, 9.222, 17.615], [10.274, 0.505, 17.861], [8.626, 5.369, 12.672], [8.36, 3.898, 14.864], [10.332, 2.448, 14.465], [9.212, 9.113, 17.758], [6.164, 2.632, 14.115], [2.541, 7.349, 13.049], [5.876, 7.715, 14.256], [5.933, 5.613, 16.045], [7.472, 2.237, 19.16], [9.583, 8.707, 14.592], [5.212, 7.42, 17.778], [0.412, 0.153, 15.869], [0.871, 7.926, 16.237], [4.154, 3.426, 15.488], [8.284, 6.796, 15.036], [3.906, 5.648, 17.873]]}, "structure_after_r2SCAN": {"cell_angstrom": [10.5, 10.5, 29.0], "elements": "O Si O O Si O O O O O O O Si Si O O Si Si O O Si O O O O O O Si Si O Si Si O Si Si Si O Si O O O Si Si O O O O O Si Si O O Si Si O O O O O O Si O O O O Si O O O O Si O O O O Hf O O Hf O O O O O O O Hf O O O O O O Hf O O O O Hf O O O Hf Hf O O Hf Hf O O O O O O O O Hf O Hf O Hf Hf O Hf O Hf O Hf O Hf Hf O Hf O O Hf O Hf Hf O O Hf O Hf Sr O Sr O Sr Ca Sr O Sr Sr Ca O O O O O", "tags": "1110101000100111000001001001111110110001010111110001001000010100101100101222221122111122212121221122121111222111111212221222212121112121222112111111111111111111", "positions_angstrom": [[2.06, 7.72, 10.246], [3.175, 2.146, 15.863], [7.414, 1.094, 12.536], [10.174, 3.996, 5.392], [3.473, 2.052, 11.841], [6.128, 1.006, 5.87], [3.473, 2.407, 10.23], [4.032, 7.667, 8.494], [0.287, 7.834, 7.708], [8.171, 8.088, 8.058], [0.769, 2.226, 10.217], [9.475, 1.37, 5.784], [5.433, 10.312, 6.764], [3.443, 3.987, 9.7], [9.993, 8.278, 9.995], [8.025, 1.555, 9.835], [9.619, 8.668, 8.458], [2.504, 10.096, 7.026], [2.319, 4.42, 5.771], [2.261, 8.677, 6.224], [0.765, 8.012, 6.164], [7.034, 7.254, 10.142], [1.303, 0.606, 6.653], [10.314, 9.224, 5.553], [6.014, 9.135, 11.909], [5.412, 8.695, 6.447], [7.575, 3.194, 5.694], [0.777, 8.407, 10.994], [0.828, 1.015, 11.274], [4.69, 4.745, 10.392], [7.373, 8.419, 11.273], [8.29, 0.765, 11.28], [10.004, 4.4, 10.07], [4.936, 7.294, 7.189], [4.846, 4.796, 12.038], [0.742, 3.752, 10.891], [6.409, 2.52, 7.997], [6.594, 1.3, 9.058], [6.242, 6.45, 7.636], [2.067, 4.531, 10.372], [8.523, 5.543, 8.616], [5.081, 10.318, 11.296], [10.264, 0.127, 6.437], [5.674, 1.0, 10.36], [0.385, 3.94, 12.43], [1.186, 10.004, 10.952], [8.012, 7.707, 12.524], [4.02, 9.392, 10.558], [9.132, 2.937, 6.101], [0.816, 5.0, 6.024], [6.099, 10.469, 8.247], [1.956, 1.598, 12.343], [6.217, 2.586, 6.371], [9.75, 4.507, 8.49], [0.534, 7.812, 12.453], [9.269, 3.171, 7.705], [0.504, 5.069, 7.623], [4.152, 6.164, 6.313], [0.719, 6.55, 5.46], [1.65, 2.671, 15.892], [3.755, 4.588, 6.544], [4.08, 6.02, 12.702], [2.544, 9.824, 8.618], [3.454, 4.271, 8.107], [4.336, 0.77, 12.385], [7.463, 6.754, 8.629], [4.094, 3.361, 12.535], [8.132, 9.735, 10.705], [3.888, 0.28, 6.624], [4.923, 3.544, 6.045], [3.167, 8.606, 9.476], [9.679, 10.195, 7.9], [9.675, 1.859, 17.084], [3.189, 1.784, 21.162], [0.463, 1.776, 21.357], [4.593, 7.026, 21.653], [3.221, 0.027, 23.114], [8.473, 0.028, 23.114], [2.442, 9.184, 15.776], [4.376, 7.074, 19.489], [0.457, 5.273, 21.362], [8.467, 3.527, 23.128], [4.475, 3.482, 19.523], [7.152, 4.164, 17.949], [1.382, 1.322, 18.334], [6.468, 9.172, 15.521], [9.84, 3.523, 21.653], [3.217, 3.525, 23.123], [0.782, 0.021, 23.172], [9.62, 3.643, 19.389], [3.18, 5.27, 21.165], [6.242, 1.75, 16.663], [8.43, 5.27, 21.167], [8.392, 5.359, 19.047], [8.44, 1.786, 21.167], [0.464, 8.771, 21.354], [4.049, 0.038, 19.47], [1.893, 7.03, 19.082], [1.931, 1.775, 22.745], [8.47, 7.024, 23.118], [3.506, 0.54, 15.639], [6.028, 7.03, 23.182], [5.618, -0.181, 16.737], [8.104, 4.939, 15.82], [6.376, 4.693, 12.501], [9.439, 5.509, 17.292], [4.593, 3.527, 21.652], [7.182, 1.779, 22.75], [5.71, 8.775, 21.361], [9.832, 0.962, 11.916], [7.229, 6.982, 18.712], [3.757, 2.33, 17.392], [9.692, 7.013, 19.482], [1.877, 3.509, 19.42], [6.84, 9.897, 18.294], [0.778, 7.024, 23.177], [5.318, 3.703, 17.005], [6.033, 0.027, 23.175], [9.845, 7.022, 21.65], [6.026, 3.527, 23.181], [8.311, 8.699, 18.981], [4.599, 0.029, 21.649], [3.218, 7.024, 23.12], [7.177, 5.276, 22.753], [5.714, 1.78, 21.36], [3.121, 1.877, 19.188], [5.706, 5.278, 21.366], [3.182, 8.661, 19.062], [3.188, 8.774, 21.164], [2.932, 5.246, 19.035], [0.483, 6.994, 17.601], [3.424, 8.269, 14.418], [1.93, 8.771, 22.745], [1.382, 5.103, 17.582], [8.44, 8.774, 21.165], [0.54, 3.249, 17.906], [0.776, 3.522, 23.179], [9.85, 0.023, 21.647], [7.18, 8.776, 22.747], [9.534, -0.115, 19.365], [1.589, 9.155, 17.826], [1.926, 5.271, 22.749], [4.108, 8.842, 17.21], [10.546, 0.043, 17.49], [8.711, 5.324, 12.438], [8.526, 3.568, 14.54], [10.43, 2.126, 14.29], [9.475, 8.646, 17.312], [6.276, 2.581, 13.881], [2.168, 6.645, 13.607], [5.785, 7.373, 13.878], [6.124, 5.138, 15.736], [7.798, 1.794, 18.754], [9.437, 8.523, 14.484], [5.496, 6.981, 17.387], [0.635, -0.238, 15.509], [1.153, 7.457, 15.753], [4.272, 3.136, 15.207], [8.468, 6.415, 14.714], [4.14, 5.24, 17.487]]}, "run_times": ["melt and quench of 2 cells with the learned potential PET-MAD, 64 runs (160 atoms): 2,532 to 5,174 s each on 4 vCPUs (AMD EPYC, Intel Xeon).", "r²SCAN relaxation, 127 runs (160 atoms): 103 to 1,049 s each on 16 vCPUs (AMD EPYC, Intel Xeon).", "HSE06 single point, 4 runs (160 atoms): 415 to 643 s each on 16 vCPUs (AMD EPYC)."]}